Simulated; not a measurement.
{"formula": "TlBrO4", "space_group": "Pnma", "property": "Bader charges", "method": {"name": "r²SCAN, with Bader's analysis of the density", "program": "our DFT code", "known_error": "In our tests on over 100 crystals, our DFT code's and VASP's mean charges of an element differed by 0.01 e in the median, and by about 0.3 e at most, in perchlorates, where our DFT code's match a calculation with all the electrons."}, "notes": ["A Bader charge is not an oxidation state: in a salt it's usually smaller, and in an alloy it also counts how the atoms share the space.", "Our own script averages the atoms' charges, and gives any maximum of the density on a bond between two like atoms of a non-metal or metalloid to those atoms.", "The values leave out spin–orbit coupling.", "The remaining notes are on the crystal's structure and ground state.", "The gap in r²SCAN is typically 20 to 30% too narrow, by our tests."], "structure": {"cell": {"a": 9.224, "b": 6.049, "c": 7.655}, "sites": [["Tl", "4c", 0.1764, 0.25, 0.1662], ["Br", "4c", 0.0744, 0.25, 0.6842], ["O", "4c", 0.2127, 0.25, 0.5528], ["O", "4c", 0.4239, 0.25, 0.925], ["O", "8d", 0.0823, 0.0318, 0.8089]], "relaxed_in": "r²SCAN", "starting_structure": "a calculated one from the Open Quantum Materials Database"}, "values": {"mean_charges_e": {"Tl": 0.9, "Br": 2.78, "O": -0.92}, "mean_basin_volumes_Å3": {"Tl": 29.1, "Br": 9.4, "O": 17.0}}, "ground_state": {"method": "r²SCAN", "program": "our DFT code", "energy_above_hull_meV_per_atom": 342, "magnetic_order": "none"}, "run_times": {"this_property": ["Our DFT code, r²SCAN single point with Bader charges (24 atoms, 96 k-points): 12 s on 16 vCPUs (AMD EPYC)."]}}